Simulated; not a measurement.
{"formula": "LaBi5O9", "space_group": "Cm", "property": "spin–orbit splittings at the band edges", "method": {"name": "r²SCAN with spin–orbit coupling", "program": "dft", "known_error": "In our tests on 11 semiconductors with no atom heavier than tellurium, r²SCAN's split-off energies were typically 5% under the measured ones (in Carrier and Wei, arXiv:cond-mat/0403409), while its gaps are usually too narrow, and its spin splittings have had only one test against measurement (Sakano et al., arXiv:1205.3005)."}, "notes": ["The bands, and so the gap, were made self-consistent with spin–orbit coupling, with no atom moved.", "Coordinates of k are in the reciprocal axes of the conventional cell.", "The remaining notes are on the crystal's structure and ground state.", "The gap in r²SCAN+rVV10 is typically 20 to 30% too narrow, by our tests."], "values": {"r²SCAN_gap_without_the_coupling_eV": 1.58, "r²SCAN_gap_with_the_coupling_eV": 1.5, "valence_top_at": "zone-boundary point k = (0.5, 0.5, −0.5)", "conduction_bottom_at": "near k = (0.1, 0.51, −0.49)", "valence_spin_splitting_meV": 0, "valence_spin_splitting_coefficient_α_eV_Å": "under 0.05", "conduction_spin_splitting_meV": 23, "conduction_spin_splitting_coefficient_α_eV_Å": 0.12}, "structure": {"cell": {"a": 18.381, "b": 3.945, "c": 6.868, "beta": 98.83}, "sites": [["La", "2a", 0, 0, 0], ["Bi", "2a", 0.1603, 0, 0.4191], ["Bi", "2a", 0.3268, 0, 0.0875], ["Bi", "2a", 0.494, 0, 0.5027], ["Bi", "2a", 0.6639, 0, 0.8799], ["Bi", "2a", 0.8231, 0, 0.6035], ["O", "2a", 0.0418, 0, 0.3732], ["O", "2a", 0.133, 0, 0.0575], ["O", "2a", 0.2248, 0, 0.7384], ["O", "2a", 0.3374, 0, 0.4284], ["O", "2a", 0.4417, 0, 0.1295], ["O", "2a", 0.5451, 0, 0.8274], ["O", "2a", 0.6304, 0, 0.541], ["O", "2a", 0.8439, 0, 0.9406], ["O", "2a", 0.9374, 0, 0.6509]], "relaxed_in": "r²SCAN+rVV10", "starting_structure": "a calculated one from the Alexandria database"}, "ground_state": {"method": "r²SCAN+rVV10", "program": "dft", "energy_above_hull_meV_per_atom": 76, "magnetic_order": "none"}, "notes_on_the_results": {"notes": ["Without the coupling, neither edge is a threefold level that lies clear of the other bands, so no split-off energy is given.", "Spins at the valence edge: the band's two branches lie within 1 meV of each other. Near the zone-boundary point k = (0.5, 0.5, −0.5) they have no splitting that is linear in k, or one with a coefficient under 0.05 eV Å. The fit gives about 0.027, which is too small to be resolved here.", "Spins at the conduction edge: the band's two branches lie 23 meV apart. The edge lies 0.138 Å⁻¹ from the zone-boundary point k = (0.5, 0.5, −0.5), where time reversal makes them meet, and 7.6 meV lower than the band there. Near that point they part by 2αk, with a linear coefficient α of 0.12 eV Å along [3 1 −3], 0.07 roughly along [1 0 3], and next to nothing at right angles to both. The spins mix Rashba's pattern with Dresselhaus's. Their component along any one axis makes up at most 73% of their squared length, with each direction of k weighted by its splitting squared. Rashba's pattern makes up 30% of the spins' squared length, with the same weights."]}, "run_times": {"this_property": ["r²SCAN single point (15 atoms, 36 k-points): 14 s on 4 vCPUs (AMD EPYC).", "r²SCAN single point (15 atoms, 160 k-points): 12 s on 16 vCPUs (AMD EPYC).", "r²SCAN single point with band energies (15 atoms, 36 k-points, bands at 98 k-points): 14 s on 16 vCPUs (AMD EPYC).", "r²SCAN single point with band energies (15 atoms, 36 k-points, bands at 25 k-points): 20 s on 4 vCPUs (AMD EPYC).", "r²SCAN+SOC single point with band energies (15 atoms, 36 k-points, with a search for the band edges over many further k-points): 54 s on 16 vCPUs (AMD EPYC).", "Together these used 24 vCPU-minutes."]}}